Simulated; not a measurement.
{"formula": "Hf3Ti2Sn", "space_group": "Cmmm", "property": "Mössbauer parameters", "of": {"nucleus": "119Sn"}, "method": {"name": "r²SCAN", "program": "dft", "known_error": "In our tests its isomer shifts missed 27 measured ones by 0.12 mm/s on average, and its splittings were typically a quarter off, and too large for tin(II)."}, "notes": ["The parameters are for atoms at rest. Velocities are for the γ ray of 23.87 keV. The splitting has the sign of eQVzz, for the excited level's tabulated quadrupole moment Q of −132 mb (Stone, IAEA, INDC(NDS)-0833, 2021).", "The hyperfine field rests on the calculated magnetic order, leaves out its orbital and dipolar parts, and isn't given as a value. At Sb in Pd₂MnSb it was 15% too large (Phys. Rev. C 13, OSTI 7362589).", "The isomer shift is against CaSnO₃ or SnO₂, from the density at the nucleus by a straight line that is fitted to the measured shifts of 27 sites. How well it ranks similar crystals hasn't been tested.", "Spin–orbit coupling is left out, which can move the gradients at and beside Hf and Sn. In our tests it moved some heavy elements' by next to nothing, and Bi's in Bi₂Se₃ by over half.", "The gradients are those of the magnetic state, whose order, uneven filling of the orbitals or slight distortion can give a site a gradient or an asymmetry that the structure's symmetry forbids.", "Where the asymmetry is near 1, the signs and Vzz's axis say little.", "The remaining notes are on the crystal's structure and ground state.", "r²SCAN can give a metal moments that are too large, or that the real one lacks, and can choose the wrong order."], "values": {"sites": {"Sn": {"isomer_shift_mm_per_s": 1.48, "quadrupole_splitting_mm_per_s": 0.48, "Vzz_1e21_V_per_m2": -5.18, "asymmetry": 0.88, "Vzz_axis": "along c", "contact_hyperfine_field_T": null}}}, "structure": {"cell": {"a": 4.31, "b": 13.885, "c": 4.11}, "sites": [["Hf", "2a", 0, 0, 0], ["Hf", "4i", 0, 0.3314, 0], ["Ti", "4j", 0, 0.1739, 0.5], ["Sn", "2c", 0.5, 0, 0.5]], "relaxed_in": "r²SCAN", "starting_structure": "a calculated one from the Alexandria database"}, "ground_state": {"method": "r²SCAN", "program": "dft", "energy_above_hull_meV_per_atom": 50, "magnetic_order": "antiferromagnetic"}, "notes_on_the_results": {"notes": ["At Sn the calculation gives a contact hyperfine field of zero.", "By Löwdin's projections, Sn's valence shell holds 1.28 s and 3.27 p electrons, of which the p orbital along the axis of Vzz holds 1.08 electrons, and the two across it 1.10 each on average. These counts move charge from anions to cations, so they compare only between sites with like neighbours, and to about 0.03 electron. In our tests an imbalance of under 0.2 electron followed the gradient poorly. In a few test crystals an s electron was worth about +3.6 mm/s of shift, and a p electron −0.4."]}, "run_times": {"this_property": ["r²SCAN single point with electric field gradients, 2 runs (12 atoms, spin-polarised): 22 s (400 k-points) and 32 s (750 k-points) on 16 vCPUs (AMD EPYC).", "r²SCAN single point (12 atoms, 384 k-points, spin-polarised): 64 s on 16 vCPUs (Intel Xeon).", "Together these used 31 vCPU-minutes."]}}